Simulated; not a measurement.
{"formula": "C5H8N2O4S", "space_group": "P2_1/c", "property": "spin–orbit splittings at the band edges", "method": {"name": "r²SCAN with spin–orbit coupling", "program": "dft", "known_error": "In our tests on 11 semiconductors with no atom heavier than tellurium, r²SCAN's split-off energies were typically 5% under the measured ones (in Carrier and Wei, arXiv:cond-mat/0403409), while its gaps are usually too narrow, and its spin splittings have had only one test against measurement (Sakano et al., arXiv:1205.3005)."}, "notes": ["The bands, and so the gap, were made self-consistent with spin–orbit coupling, with no atom moved.", "The crystal has an inversion, which with time reversal keeps every level twofold, so no band's spins are split.", "Coordinates of k are in the reciprocal axes of the conventional cell.", "The remaining notes are on the crystal's structure and ground state.", "In a crystal of molecules, the gap in r²SCAN+rVV10 was typically 35 to 45% narrower than by G₀W₀ in our tests."], "values": {"r²SCAN_gap_without_the_coupling_eV": 3.95, "r²SCAN_gap_with_the_coupling_eV": 3.95, "valence_top_at": "zone-boundary point k = (0.5, 0, 0)", "conduction_bottom_at": "near k = (0.5, 0.25, 0)", "valence_spin_splitting_meV": 0, "valence_spin_splitting_coefficient_α_eV_Å": 0, "conduction_spin_splitting_meV": 0, "conduction_spin_splitting_coefficient_α_eV_Å": 0}, "structure": {"cell": {"a": 10.932, "b": 6.19, "c": 13.714, "beta": 127.42}, "sites": [["C", "4e", 0.0227, 0.24, 0.2683], ["C", "4e", 0.0415, 0.7454, 0.1675], ["C", "4e", 0.0624, 0.25, 0.4625], ["C", "4e", 0.1787, 0.2397, 0.3325], ["C", "4e", 0.2171, 0.2505, 0.5207], ["H", "4e", 0.0183, 0.2459, 0.015], ["H", "4e", 0.0526, 0.7363, 0.3312], ["H", "4e", 0.2351, 0.2346, 0.2895], ["H", "4e", 0.2349, 0.748, 0.6778], ["H", "4e", 0.2688, 0.7463, 0.3197], ["H", "4e", 0.3009, 0.244, 0.1195], ["H", "4e", 0.3899, 0.2454, 0.5002], ["H", "4e", 0.4941, 0.0084, 0.7711], ["O", "4e", 0.2769, 0.7441, 0.5624], ["O", "4e", 0.4304, 0.7396, 0.988], ["O", "4e", 0.4795, 0.0603, 0.3221], ["O", "4e", 0.4792, 0.047, 0.8354], ["N", "4e", 0.1927, 0.7469, 0.2265], ["N", "4e", 0.2736, 0.2454, 0.4565], ["S", "4e", 0.4298, 0.7411, 0.0935]], "relaxed_in": "r²SCAN+rVV10", "starting_structure": "a measured one from the Crystallography Open Database"}, "ground_state": {"method": "r²SCAN+rVV10", "program": "dft", "energy_above_hull_meV_per_atom": 152, "magnetic_order": "none"}, "notes_on_the_results": {"notes": ["Without the coupling, neither edge is a threefold level that lies clear of the other bands, so no split-off energy is given.", "The remaining notes are on the crystal's structure and ground state.", "Its volume ends 5% smaller than in the measured structure from which it began. The calculation leaves out thermal and zero-point expansion."]}, "run_times": {"this_property": ["r²SCAN single point, 2 runs (80 atoms): 17 s (16 k-points) and 25 s (54 k-points) on 16 vCPUs (Intel Xeon).", "r²SCAN single point with band energies, 2 runs (80 atoms, 16 k-points): 36 s (bands at 26 k-points) and 47 s (bands at 63 k-points) on 16 vCPUs (Intel Xeon).", "r²SCAN+SOC single point with band energies (80 atoms, 16 k-points, with a search for the band edges over many further k-points): 37 s on 16 vCPUs (Intel Xeon).", "Together these used 43 vCPU-minutes."]}}